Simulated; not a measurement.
{"formula": "CsTlAs", "space_group": "C2/m", "property": "spin–orbit splittings at the band edges", "method": {"name": "r²SCAN with spin–orbit coupling", "program": "dft", "known_error": "In our tests on 11 semiconductors with no atom heavier than tellurium, r²SCAN's split-off energies were typically 5% under the measured ones (in Carrier and Wei, arXiv:cond-mat/0403409), while its gaps are usually too narrow, and its spin splittings have had only one test against measurement (Sakano et al., arXiv:1205.3005)."}, "notes": ["The bands, and so the gap, were made self-consistent with spin–orbit coupling, with no atom moved.", "The crystal has an inversion, which with time reversal keeps every level twofold, so no band's spins are split.", "Coordinates of k are in the reciprocal axes of the conventional cell."], "caution": "Some of these results are doubtful; see the notes after them.", "values": {"r²SCAN_gap_without_the_coupling_eV": 0.24, "r²SCAN_gap_with_the_coupling_eV": 0.24, "valence_top_at": "zone-boundary point k = (1, 0, −0.5)", "conduction_bottom_at": "near k = (0.99, 0, −0.07)", "valence_spin_splitting_meV": 0, "valence_spin_splitting_coefficient_α_eV_Å": 0, "conduction_spin_splitting_meV": 0, "conduction_spin_splitting_coefficient_α_eV_Å": 0}, "structure": {"cell": {"a": 13.242, "b": 7.769, "c": 4.578, "beta": 108.57}, "sites": [["Cs", "4i", 0.1846, 0, 0.6825], ["Tl", "4g", 0, 0.2796, 0], ["As", "4i", 0.4036, 0, 0.3625]], "relaxed_in": "r²SCAN+rVV10", "starting_structure": "a calculated one from the Open Quantum Materials Database"}, "ground_state": {"method": "r²SCAN+rVV10", "program": "dft", "energy_above_hull_meV_per_atom": 15, "magnetic_order": "none"}, "notes_on_the_results": {"notes": ["In so narrow a gap the coupling may have inverted the bands, which this calculation doesn't check.", "Without the coupling, neither edge is a threefold level that lies clear of the other bands, so no split-off energy is given.", "The remaining notes are on the crystal's structure and ground state.", "In r²SCAN+rVV10, a gap as narrow as this crystal's is often half the real one, or less."]}, "run_times": {"this_property": ["r²SCAN single point, 2 runs (6 atoms): 9 s (189 k-points) and 17 s (45 k-points) on 4 vCPUs (Intel Xeon).", "r²SCAN single point with band energies (6 atoms, 96 k-points, bands at 183 k-points): 8 s on 16 vCPUs (AMD EPYC).", "r²SCAN single point with band energies, 4 runs (6 atoms, 96 k-points): from 10 s (bands at 15 k-points) to 37 s (bands at 33 k-points) on 4 vCPUs (Intel Xeon), summing to 71 s.", "r²SCAN+SOC single point with band energies (6 atoms, 72 k-points, with a search for the band edges over many further k-points): 9 s on 16 vCPUs (AMD EPYC).", "Together these used 11 vCPU-minutes."]}}